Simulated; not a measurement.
{"material": "amorphous Ge₅S₈₁Te₁₄", "nominal_atomic_percent": {"Ge": 5.0, "S": 81.0, "Te": 14.0}, "how_its_cells_were_made": "A learned potential (a NEP) cooled 6 melts of about 100 atoms (starting temperature 1200 K) at 0.7 K/ps, under 0.3 GPa, and another, PET-MAD, annealed them. VASP, in r²SCAN+rVV10 without spin, then relaxed each glass's atoms and volume at 0 K. The melts were cooled under a load, which was chosen to bring six trial glasses near their measured densities. So fast a quench leaves more disorder than a real glass has, and the composition may really crystallise or unmix.", "cell": "Number 2 of 5. One cell's values scatter about the glass's.", "atoms_in_the_cell": {"Ge": 5, "S": 81, "Te": 14}, "structure": {"method": "A learned potential's quench, last relaxed in r²SCAN+rVV10 by our DFT code.", "cubic_cell_side_angstrom": 14.161, "positions_angstrom": {"Ge": [[9.95, 11.63, 5.0], [2.69, 11.33, 11.98], [9.97, 10.22, 10.42], [0.93, 14.04, 3.06], [6.12, 5.29, 3.14]], "S": [[7.59, 8.23, 13.1], [13.35, 8.84, 1.49], [2.62, 9.22, 12.9], [0.27, 5.2, 12.95], [2.56, 12.51, 3.12], [9.25, 3.52, 3.57], [13.06, 13.21, 3.46], [11.97, 3.06, 0.92], [1.08, 1.11, 4.92], [11.79, 12.84, 9.4], [6.54, 2.82, 12.94], [10.12, 5.88, 8.15], [1.14, 6.45, 0.14], [10.0, 11.93, 8.93], [2.03, 10.79, 9.87], [9.41, 11.08, 12.4], [10.13, 4.43, 5.18], [4.95, 10.17, 2.82], [11.93, 7.23, 5.28], [3.47, 13.91, 6.57], [4.85, 1.54, 1.76], [13.25, 1.85, 8.14], [0.41, 3.95, 2.85], [7.07, 7.3, 3.38], [13.2, 11.73, 8.38], [13.21, 6.43, 11.83], [3.93, 3.35, 1.57], [0.98, 1.14, 8.36], [11.8, 9.2, 0.17], [6.33, 12.99, 3.1], [11.89, 10.59, 5.55], [0.76, 1.77, 11.58], [5.15, 7.84, 6.68], [5.34, 4.81, 1.1], [8.24, 10.61, 6.19], [1.53, 9.33, 4.52], [8.55, 8.78, 9.47], [2.72, 2.27, 4.51], [3.22, 4.05, 8.78], [1.17, 12.56, 13.04], [7.53, 11.72, 11.9], [12.64, 3.05, 2.8], [4.34, 8.79, 1.5], [12.66, 12.06, 1.79], [3.79, 7.71, 8.25], [10.63, 6.22, 4.18], [1.08, 1.0, 1.17], [4.43, 5.33, 4.63], [4.54, 12.43, 12.1], [5.22, 3.68, 9.05], [4.4, 13.27, 8.28], [2.47, 4.45, 10.66], [9.43, 1.3, 13.73], [0.41, 5.42, 4.27], [8.66, 7.56, 2.03], [9.5, 11.21, 2.86], [6.09, 5.76, 11.47], [11.94, 9.17, 10.59], [2.05, 7.0, 7.48], [10.23, 1.77, 8.55], [13.84, 6.86, 1.58], [0.99, 0.24, 10.24], [6.22, 5.45, 9.45], [7.5, 4.59, 12.38], [13.22, 3.7, 9.09], [5.6, 5.89, 6.25], [11.6, 13.22, 0.55], [10.29, 2.19, 10.54], [0.61, 4.46, 6.07], [6.88, 0.87, 8.14], [5.56, 11.86, 1.69], [7.24, 3.5, 4.02], [13.02, 12.13, 6.39], [10.26, 13.75, 5.66], [8.36, 0.27, 5.14], [8.73, 8.68, 5.83], [8.25, 9.04, 0.75], [2.47, 9.46, 0.76], [6.61, 1.52, 11.42], [7.03, 13.68, 6.41], [2.58, 2.73, 11.79]], "Te": [[2.88, 13.97, 14.16], [10.59, 5.12, 0.54], [2.48, 11.59, 5.37], [4.07, 10.89, 8.6], [5.9, 9.94, 12.59], [9.25, 13.24, 1.51], [12.8, 5.38, 7.35], [10.27, 8.16, 7.76], [8.21, 2.73, 7.64], [12.76, 10.43, 12.47], [4.75, 0.89, 4.3], [8.91, 0.45, 11.69], [11.03, 5.34, 12.07], [0.61, 8.78, 6.62]]}}, "density": {"method": "The volume that VASP's r²SCAN+rVV10 gave after the learned potential's quench.", "known_error": "It was about 4% under the measured density in 32 chalcogenide glasses and films.", "g_per_cm3": 2.78}, "thermal_conductivity": {"method": "Calculated by the harmonic theory of Allen and Feldman, in r²SCAN+rVV10 without spin, by our plane-wave PAW DFT code. That relaxed the cell's atoms again at its volume, to 0.003 eV/Å, and found its force constants by perturbation theory, at 300 eV and Γ. They were interpolated to 4×4×4 wavevectors. The long-ranged forces of the Born charges are left out in this cell, where the filled and empty levels at that k-point, which may be a defect's, lie within 0.5 eV, and the levels there are smeared by 0.05 eV. A mode's diffusivity sums its couplings to the others by the heat flux, and we gave that sum's delta function a Gaussian's standard deviation of 0.54 meV, which is four spacings of the lower half of the modes. The modes have Bose–Einstein statistics, and the structure is frozen at every temperature. Anharmonicity, the long free paths of sound waves, any electrons' heat and a film's interfaces are left out.", "known_error": "It usually reads low, and it failed its check on changes. For about 35 chalcogenide glasses and films at room temperature, it gave a median of about 0.75 of the measured value, and 0.6 to 1.15 for eight in ten. Most bulk selenides read about 0.7, as did Ge₂Sb₂Te₅, the best-measured film, while one laboratory's films and two Te-rich glasses mostly read high. It followed the changes among bulk Ge–Ga–Se glasses, but among like tellurides it did worse than assuming none. Other temperatures are unchecked, and many such glasses soften or crystallise below 600 K.", "at_300_k_w_per_m_k": 0.148, "along_x_y_and_z_at_300_k_w_per_m_k": [0.146, 0.142, 0.158], "by_temperature_w_per_m_k": {"100 K": 0.133, "150 K": 0.142, "200 K": 0.146, "250 K": 0.147, "300 K": 0.148, "400 K": 0.15, "500 K": 0.15, "600 K": 0.15}}, "notes_on_the_results": {"remarks": ["One melt gave no relaxation. The relaxation stalled."]}, "run_times": ["r²SCAN+rVV10 relaxation, perturbation theory and Allen–Feldman sums in our DFT code (100 atoms): 494 s on 16 vCPUs (AMD EPYC)."]}